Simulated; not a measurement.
{"reaction": "[CuO(H₂O)₄]⁺ + e⁻ ⇌ [Cu(OH)₂(H₂O)₃]", "what": "Reduction of Cu(III) with only water's ligands, at a net charge of +1, to Cu(II), with no proton", "about": "An equilibrium in water at 25 °C and infinite dilution, of the sort that decides what wet etches, cleans and polishes dissolve and keep in solution. A complex here has one central atom, and is given in its lowest form found, with whatever number of bound waters that has. Ions and ligands are crossed to fill series, so many of these species would really precipitate, polymerise or react further, or form too slowly to be seen, and none of that is considered.", "series": ["Reduction of M(III) with only water's ligands, at a net charge of +1, to M(II), with no proton", "Reduction of Cu(III) with only water's ligands, at a net charge of q, to Cu(II), with no proton"], "method": {"solvent": "There are two models of the water, both inside a continuum. The fuller one gives each solute 12 explicit outer waters, beyond any that are bound to its centre. The other has no outer waters. The continuum has no hydrogen bonds, and hydrates small or highly charged ions too weakly, so without outer waters a reaction that neutralises charge is often too favourable by many powers of ten.", "structures": "The learned potential OrbMol-v2, with a cheap continuum and corrections from DFT, searched the number of bound waters, the donors, the protons' places, the shape and the conformation. The lowest forms were then relaxed in B3LYP-D4 by PySCF, in C-PCM water with SMD's radii, with def2-SVP on H to F, def2-TZVP on heavier atoms (less the main groups' f functions), and diffuse functions on N, chalcogens and halogens. They were ranked by their free energy in ωB97M-V, the main method, less 8 kJ/mol for each bound water, which is our estimate of its gain from outer waters. The lowest was given outer waters, as were any close second and any likely form with one or two more bound waters, which may last only among outer ones. The lowest of those was then taken, by that method and the potential's vibrations, or by DFT's own where those were in doubt. It's used in every method. The model with no outer waters uses the form from which that cluster was begun, which needn't be its own lowest. Except under its clusters, a species is described below as it is with no outer waters.", "outer_waters": "The learned potential searched about 250 arrangements of the outer waters on that form, and B3LYP-D4 relaxed the whole of the likeliest cluster in which the solute keeps its protons and ligands. Its vibrations are from one-sided differences of DFT's forces, less the potential's estimate of their anharmonic error. A solute X has the chemical potential of X(H₂O)₁₂, less that of (H₂O)₁₂ at a twelfth of the liquid's concentration. One minimum so stands for the liquid's many arrangements. Bound waters may come off as it relaxes, which leaves more than 12 outer ones, and those further ones are subtracted at water's own chemical potential. The solute's conformation isn't searched again among the waters, so it may keep an inner hydrogen bond that they would really open. A free ligand, or an ion with only water's ligands, usually has the mean of two or three independent searches. Any CCSD(T) value with outer waters is ωB97M-V's, plus what CCSD(T) changes in the reaction without them, in which each proton is for this counted as H₃O⁺ less H₂O. There is none if a species has another form among the waters.", "free_energies": "All methods share the terms for nuclear motion: a rigid rotor with B3LYP-D4's unscaled harmonic vibrations, from differences of its forces, with Grimme's free-rotor entropy for modes under about 100 cm⁻¹. Small imaginary wavenumbers, which waters' nearly free turns often give, count as real. The terms include the spin's multiplicity and the symmetry number, which for a complex and its clusters is that of its donors on the nearest ideal polyhedron, halved if it's chiral and its ligand isn't. A linear complex has the whole molecule's, if that is larger. Other forms, conformers and orbital degeneracy aren't counted. Solutes are at 1 mol/L, and water is the pure liquid.", "energies": "Final energies are single points by PySCF, in the def2-TZVPD basis with density fitting, in SMD's continuum of water at 25 °C, with SMD18's radii for Br and I and at least 2 Å for each metal. Elements past Kr have def2's scalar-relativistic core potentials, and there is no other relativity, no spin–orbit coupling and no counterpoise correction. The second continuum is C-PCM, with 1.2 times the van der Waals radii (1.32 Å for H, and at least 2.4 Å for metals) and no surface tensions. The values in a vacuum are on the same structures. There most ions with two or more negative charges don't bind their last electrons, which only the basis holds in. Open shells are unrestricted. Several fillings of the centre's open shell were tried where its levels lie close.", "water": "With outer waters, a water molecule's chemical potential is the step from (H₂O)₁₂ to (H₂O)₁₃, by the means of about 16 searches of each. Without them, it's that of one molecule in the continuum, at 55.34 mol/L.", "protons": "With outer waters, the proton's chemical potential is calculated, as the step from (H₂O)₁₂ to H⁺(H₂O)₁₂. Without them it isn't calculated: its hydration free energy is −1112.5 kJ/mol, which Tissandier and colleagues derived from measurements (as given by Kelly, Cramer and Truhlar, J. Phys. Chem. B 111, 408).", "electrons": "The electron is at the standard hydrogen electrode, with H₂ gas at 1 bar calculated in the same method.", "properties": "Charges, spins and Wiberg's bond orders are of ωB97M-V's orbitals in SMD, in intrinsic atomic orbitals that are built on the free atoms' Hartree–Fock orbitals. The frontier levels are that calculation's too, where the lowest empty one is often a diffuse state, and the dipole is about the centre of mass.", "tests": "Of 464 species that were searched again with twice the starts, 13 came out over 14 kJ/mol lower with outer waters, which is 2.5 powers of ten in a constant, and 13 as much higher. The largest fall was 25 kJ/mol. Of 925 searches of outer waters on ions that had several, 1 ended over 25 kJ/mol above their middle one, or the lower of two. Such a stray is left out, but wouldn't be noticed in a complex with a ligand, which nearly always has only one. In 189 reactions with no outer waters, ωB97M-V/def2-QZVPPD was 2.9 kJ/mol from the main method on average (4.2% of their free energies' mean size). In 189 reactions with no outer waters, ωB97M-V by Psi4 was 0.9 kJ/mol from the main method on average (1.3% of their free energies' mean size).", "runs": "The runs below include those on rival forms, whose warnings needn't apply to the forms that are used."}, "results": [{"model": "with 12 outer waters", "equation": "[CuO(H₂O)₄]⁺ + e⁻ ⇌ [Cu(OH)₂(H₂O)₃]", "known_error": "Against 76 potentials that were measured, or follow from measured constants, ωB97M-V's values with 12 outer waters were 0.20 V off on average (34% of their mean size), with a mean error of +0.12. The other methods' average misses were: PBE0-D3(BJ) 0.19, r²SCAN-D4 0.31, CCSD(T) 0.08 (on 12). Between like-charged cases that differ only in the ion or the ligand, the 104 changes were off by 35% of their measured mean size, and 96% of the 83 of 0.2 V or more had the right sign. Within one oxidation state, the 46 changes were off by 14% of their measured mean size, and 100% of the 35 of 0.2 V or more had the right sign. The check of ωB97M-V, whose marks were 0.3 V, 50% and 85%, was passed. For the 4 with this case's charges, the mean error was +0.19. For the 47 with only water's ligands, the mean error was +0.14, with a standard deviation of 0.27. Too few have this ion to give an error for those.", "scatter": "Independent searches of one solute's outer waters scatter by about 6 kJ/mol, which here is a standard deviation of about 0.05 in the value.", "standard potential against the hydrogen electrode, in V": {"ωB97M-V": 1.99, "PBE0-D3(BJ)": 1.99, "r²SCAN-D4": 1.94}, "agreement": "The 3 methods agree in sign, and span 0.05, or 3% of ωB97M-V's value. They share the structures and the model of the water, whose errors aren't in that spread."}, {"model": "with no outer waters", "equation": "[CuO(H₂O)₄]⁺ + e⁻ ⇌ [Cu(OH)₂(H₂O)₃]", "known_error": "Against 76 potentials that were measured, or follow from measured constants, ωB97M-V's values with no outer waters were 0.47 V off on average (83% of their mean size), with a mean error of +0.43. The other methods' average misses were: PBE0-D3(BJ) 0.36, r²SCAN-D4 0.27, LC-ωPBE-D3(BJ) 0.44, CCSD(T) 0.29 (on 12). Between like-charged cases that differ only in the ion or the ligand, the 104 changes were off by 29% of their measured mean size, and 99% of the 83 of 0.2 V or more had the right sign. Within one oxidation state, the 46 changes were off by 18% of their measured mean size, and 100% of the 35 of 0.2 V or more had the right sign. The check of ωB97M-V, whose marks were 0.3 V, 50% and 85%, was missed. For the 4 with this case's charges, the mean error was +0.48. For the 47 with only water's ligands, the mean error was +0.43, with a standard deviation of 0.37. Too few have this ion to give an error for those.", "standard potential against the hydrogen electrode, in V": {"ωB97M-V": 1.98, "PBE0-D3(BJ)": 1.76, "r²SCAN-D4": 1.7, "LC-ωPBE-D3(BJ)": 1.77}, "agreement": "The 4 methods agree in sign, and span 0.28, or 14% of ωB97M-V's value. They share the structures and the model of the water, whose errors aren't in that spread.", "in_another_continuum": {"ωB97M-V in C-PCM": 1.99}}], "free_energy's_parts_kJ_per_mol, with H₂ as the reductant": {"ωB97M-V energy in a vacuum": 748.2, "ωB97M-V SMD solvation": 196.0, "the protons' cited hydration": -1112.5, "B3LYP-D4 nuclear motion, with spin and symmetry": -22.5, "total with no outer waters": -190.8, "ωB97M-V change to the model with outer waters": -1.6, "total with 12 outer waters": -192.4}, "species": [{"species": "[CuO(H₂O)₄]⁺", "spin": "triplet", "spins_tried": ["singlet", "triplet"], "ωB97M-V_⟨S²⟩": 2.007, "coordination_number": 5, "shape": "square pyramidal", "opposite_each_other": ["H₂O and H₂O", "H₂O and O"], "bonds_to_the_centre": [{"donor": "O", "B3LYP-D4_lengths_Å": [1.853], "ωB97M-V_bond_orders": [0.45]}, {"donor": "H₂O", "B3LYP-D4_lengths_Å": [2.031, 2.067, 2.069, 2.269], "ωB97M-V_bond_orders": [0.14, 0.15, 0.15, 0.07]}], "ωB97M-V_charges_e": {"Cu": 1.41, "H₂O, on average": 0.08, "O": -0.74}, "ωB97M-V_spin_on_the_centre": 0.72, "most_positive_proton": {"on": "O", "ωB97M-V_charge_e": 0.442, "B3LYP-D4_bond_length_Å": 0.972}, "ωB97M-V_levels_eV": {"highest filled": -10.12, "lowest empty": -0.915}, "ωB97M-V_dipole_D": 7.98, "ωB97M-V_SMD_solvation_energy_kJ_per_mol": -357.7, "B3LYP-D4_zero_point_energy_kJ_per_mol": 261.7, "symmetry_number": 1, "searched": {"relaxations by the learned potential": 660, "constitutions ranked by DFT": 32, "forms that DFT began to relax": 18}, "other_forms": [{"form": "[Cu(OH)₂(H₂O)₃]⁺", "spin": "singlet", "shape": "square pyramidal", "donors": {"H₂O": 3, "OH": 2}, "free_energy_above_it_with_no_outer_waters_kJ_per_mol": {"ωB97M-V": 19.8, "PBE0-D3(BJ)": 11.1, "r²SCAN-D4": -43.4, "LC-ωPBE-D3(BJ)": 15.9}}, {"form": "[Cu(OH)₂(H₂O)₂]⁺", "spin": "singlet", "shape": "square planar", "donors": {"H₂O": 2, "OH": 2}, "free_energy_above_it_with_no_outer_waters_kJ_per_mol": {"ωB97M-V": 29.6, "PBE0-D3(BJ)": 18.8, "r²SCAN-D4": -30.8, "LC-ωPBE-D3(BJ)": 21.8}}], "B3LYP-D4_harmonic_wavenumbers_cm⁻¹": "57 68 84 95 104 117 149 155 161 184 206 208 260 340 361 364 453 458 468 480 504 597 624 677 1576 1580 1585 1593 3735 3736 3743 3761 3809 3810 3814 3837", "B3LYP-D4_atoms_Å": "Cu 0.000 0.000 0.000; O 1.377 1.250 -0.903; O -1.398 0.875 -0.846; O -0.048 1.090 1.989; O 1.583 -1.113 0.615; O -1.219 -1.602 0.480; H 0.963 1.954 -1.430; H 1.978 0.790 -1.514; H -0.865 1.605 2.094; H -0.025 0.504 2.763; H 1.375 -1.819 1.250; H 2.300 -0.598 1.023; H -2.151 -1.439 0.254; H -1.217 -1.812 1.429", "its_clusters_with_outer_waters": [{"hydrogen_bonds_given_to_the_outer_waters": 8, "hydrogen_bonds_taken_from_them": 3, "ωB97M-V_charge_on_them_e": 0.39, "B3LYP-D4_bonds_to_the_centre_Å": {"O": [1.883], "H₂O": [2.021, 2.022, 2.072, 2.323]}, "ωB97M-V_chemical_potential_less_that_with_no_outer_waters_kJ_per_mol": -21.0}, {"hydrogen_bonds_given_to_the_outer_waters": 8, "hydrogen_bonds_taken_from_them": 5, "ωB97M-V_charge_on_them_e": 0.27, "B3LYP-D4_bonds_to_the_centre_Å": {"O": [1.878], "H₂O": [2.039, 2.04, 2.042, 2.35]}, "ωB97M-V_chemical_potential_less_that_with_no_outer_waters_kJ_per_mol": -12.7}, {"hydrogen_bonds_given_to_the_outer_waters": 8, "hydrogen_bonds_taken_from_them": 3, "ωB97M-V_charge_on_them_e": 0.39, "B3LYP-D4_bonds_to_the_centre_Å": {"O": [1.904], "H₂O": [2.01, 2.017, 2.024, 2.36]}, "ωB97M-V_chemical_potential_less_that_with_no_outer_waters_kJ_per_mol": -30.3}], "the_first_cluster's_B3LYP-D4_atoms_Å": "Cu 0.000 0.000 0.000; O 1.319 0.193 -1.519; O -1.342 -0.006 -1.321; O -0.400 2.072 0.972; O 1.443 -0.201 1.403; O -1.333 -0.883 1.318; H 1.274 1.089 -1.944; H 2.281 0.023 -1.323; H -1.213 2.567 0.694; H -0.496 1.887 1.925; H 1.776 -1.143 1.484; H 2.232 0.390 1.284; H -1.162 -0.494 2.203; H -1.071 -1.844 1.385; O 2.192 -2.730 1.577; H 2.859 -2.870 0.857; H 2.643 -2.948 2.428; O 3.440 -3.284 3.972; H 3.065 -2.763 4.700; H 3.326 -4.206 4.250; O 3.948 -2.886 -0.491; H 4.842 -3.166 -0.241; H 4.025 -1.920 -0.694; O -0.439 -3.400 1.312; H 0.535 -3.260 1.425; H -0.704 -3.981 2.041; O -2.530 3.438 -0.021; H -2.300 3.194 -0.951; H -2.399 4.396 0.032; O 5.367 0.726 -3.168; H 6.327 0.610 -3.084; H 5.248 1.679 -3.306; O 1.820 3.406 0.051; H 1.015 3.002 0.455; H 1.679 3.265 -0.910; O 3.486 1.527 0.996; H 4.010 1.865 1.737; H 2.955 2.296 0.643; O -1.641 2.405 -2.385; H -2.201 2.350 -3.174; H -1.587 1.473 -2.012; O -0.265 0.605 3.419; H 0.559 0.302 2.978; H -0.121 0.510 4.372; O 3.919 -0.222 -1.035; H 3.986 0.419 -0.290; H 4.470 0.139 -1.771; O 1.056 2.681 -2.553; H 0.067 2.692 -2.620; H 1.393 2.875 -3.441"}, {"species": "[Cu(OH)₂(H₂O)₃]", "spin": "doublet", "spins_tried": ["doublet"], "ωB97M-V_⟨S²⟩": 0.752, "coordination_number": 5, "shape": "square pyramidal", "opposite_each_other": ["H₂O and H₂O", "OH and OH"], "bonds_to_the_centre": [{"donor": "OH", "B3LYP-D4_lengths_Å": [1.898, 1.9], "ωB97M-V_bond_orders": [0.3, 0.29]}, {"donor": "H₂O", "B3LYP-D4_lengths_Å": [2.128, 2.128, 2.382], "ωB97M-V_bond_orders": [0.14, 0.14, 0.06]}], "ωB97M-V_charges_e": {"Cu": 1.42, "H₂O, on average": 0.06, "OH, on average": -0.8}, "ωB97M-V_spin_on_the_centre": 0.75, "most_positive_proton": {"on": "O", "ωB97M-V_charge_e": 0.43, "B3LYP-D4_bond_length_Å": 0.971}, "ωB97M-V_levels_eV": {"highest filled": -9.711, "lowest empty": 0.035}, "ωB97M-V_dipole_D": 4.19, "ωB97M-V_SMD_solvation_energy_kJ_per_mol": -161.6, "B3LYP-D4_zero_point_energy_kJ_per_mol": 254.4, "symmetry_number": 2, "searched": {"relaxations by the learned potential": 264, "constitutions ranked by DFT": 10, "forms that DFT began to relax": 8}, "other_forms": [{"form": "[Cu(OH)₂(H₂O)₂]", "spin": "doublet", "shape": "square planar", "donors": {"OH": 2, "H₂O": 2}, "free_energy_above_it_with_no_outer_waters_kJ_per_mol": {"ωB97M-V": -0.5, "PBE0-D3(BJ)": -3.4, "r²SCAN-D4": -0.1, "LC-ωPBE-D3(BJ)": -5.4}}, {"form": "[Cu(OH)₂(H₂O)]", "spin": "doublet", "shape": "T-shaped", "donors": {"OH": 2, "H₂O": 1}, "free_energy_above_it_with_no_outer_waters_kJ_per_mol": {"ωB97M-V": 14.8, "PBE0-D3(BJ)": 7.7, "r²SCAN-D4": 18.4, "LC-ωPBE-D3(BJ)": 4.4}}], "B3LYP-D4_harmonic_wavenumbers_cm⁻¹": "92i 56 67 71 102 137 141 147 170 178 189 197 222 234 294 298 358 422 435 460 516 537 556 768 808 1565 1571 1572 3746 3747 3762 3814 3815 3824 3824 3841", "B3LYP-D4_atoms_Å": "Cu 0.000 0.000 0.000; O 1.540 0.003 -1.468; O -1.278 -0.683 -1.228; O -0.623 2.280 -0.295; O 1.350 0.386 1.277; O -1.453 -0.332 1.519; H -0.971 2.426 -1.189; H 2.255 0.602 -1.195; H -0.966 -0.587 -2.139; H -2.164 -0.885 1.154; H 0.949 0.597 2.132; H 0.166 2.842 -0.246; H -1.104 -0.828 2.278; H 1.251 0.327 -2.337", "its_clusters_with_outer_waters": [{"hydrogen_bonds_given_to_the_outer_waters": 7, "hydrogen_bonds_taken_from_them": 5, "ωB97M-V_charge_on_them_e": -0.1, "B3LYP-D4_bonds_to_the_centre_Å": {"OH": [1.933, 1.937], "H₂O": [2.068, 2.1, 2.37]}, "ωB97M-V_chemical_potential_less_that_with_no_outer_waters_kJ_per_mol": -30.3}, {"hydrogen_bonds_given_to_the_outer_waters": 8, "hydrogen_bonds_taken_from_them": 6, "ωB97M-V_charge_on_them_e": -0.11, "B3LYP-D4_bonds_to_the_centre_Å": {"OH": [1.932, 1.942], "H₂O": [2.075, 2.082, 2.428]}, "ωB97M-V_chemical_potential_less_that_with_no_outer_waters_kJ_per_mol": -29.7}], "the_first_cluster's_B3LYP-D4_atoms_Å": "Cu 0.000 0.000 0.000; O 1.996 -0.986 -2.862; O -1.334 -0.037 -1.405; O 0.156 2.087 -0.183; O 1.437 0.035 1.293; O -1.672 -0.078 1.677; H -0.527 2.393 -0.830; H 2.435 -0.769 -2.008; H -1.042 -0.593 -2.144; H -2.483 -0.314 1.186; H 1.451 0.884 1.758; H 1.030 2.311 -0.604; H -1.747 0.872 1.914; H 1.868 -0.107 -3.290; O 0.317 -2.041 -0.105; H -0.455 -2.571 -0.421; H 0.550 -2.361 0.798; O -1.775 2.396 -2.071; H -2.675 2.671 -1.841; H -1.714 1.398 -1.867; O -3.358 -1.245 -0.332; H -2.631 -0.727 -0.817; H -4.195 -0.989 -0.747; O -0.895 1.978 -4.657; H -1.237 1.065 -4.812; H -1.281 2.233 -3.786; O -0.361 -2.271 -3.428; H -0.797 -2.714 -2.673; H 0.487 -1.885 -3.097; O -1.224 2.620 2.192; H -1.882 3.307 2.010; H -0.648 2.603 1.397; O 1.256 -2.288 2.470; H 0.554 -2.281 3.137; H 1.357 -1.328 2.180; O 3.343 -0.016 -0.585; H 3.251 0.897 -0.926; H 2.694 -0.030 0.174; O 2.445 2.502 -1.538; H 2.840 3.384 -1.602; H 2.183 2.244 -2.463; O 1.686 1.547 -3.934; H 0.755 1.730 -4.231; H 2.267 1.719 -4.710; O 3.351 2.016 -6.106; H 3.628 1.186 -6.525; H 4.183 2.436 -5.832; O -1.808 -3.324 -1.200; H -2.057 -4.226 -0.946; H -2.537 -2.731 -0.891; O -1.855 -0.598 -4.971; H -1.789 -0.944 -5.874; H -1.315 -1.217 -4.416"}], "run_times": ["a search by a learned potential (OrbMol-v2, with a cheap continuum), with single points by B3LYP-D4 in C-PCM water in PySCF, 5 runs (3 to 17 atoms): 18 to 281 s each on 8 vCPUs (AMD EPYC).", "relaxation of the likeliest forms by B3LYP-D4 in C-PCM water, in PySCF, 6 runs (14 to 17 atoms): 155 to 1,077 s each on 8 vCPUs (AMD EPYC, Intel Xeon).", "a search by a learned potential (OrbMol-v2, with a cheap continuum), with single points and forces by B3LYP-D4 in C-PCM water in PySCF, 3 runs (17 atoms): 162 to 249 s each on 8 vCPUs (AMD EPYC).", "relaxation of the likeliest forms by B3LYP-D4 in C-PCM water, in PySCF (3 atoms): 17 s on 4 vCPUs (AMD EPYC).", "vibrations by B3LYP-D4 in C-PCM water, in PySCF, 6 runs (2 to 14 atoms): 5 to 479 s each on 4 vCPUs (AMD EPYC, Intel Xeon).", "def2-TZVPD single points in PySCF, in four functionals in SMD water, and in ωB97M-V also in C-PCM and a vacuum, 16 runs (2 to 17 atoms): 5 to 515 s each on 4 vCPUs (AMD EPYC, Intel Xeon).", "vibrations by B3LYP-D4 in C-PCM water, in PySCF, 2 runs (14 atoms): 157 to 180 s each on 16 vCPUs (AMD EPYC, Intel Xeon).", "a search of outer waters by a learned potential (OrbMol-v2, with a cheap continuum), 9 runs (47 to 53 atoms): 458 to 1,582 s each on 32 vCPUs (AMD EPYC, Intel Xeon).", "relaxation with outer waters by B3LYP-D4 in C-PCM water, in PySCF, 9 runs (47 to 53 atoms): 714 to 1,839 s each on 16 vCPUs (AMD EPYC, Intel Xeon).", "vibrations with outer waters by B3LYP-D4 in C-PCM water, in PySCF, 12 runs (50 to 53 atoms): 1,318 to 2,606 s each on 32 vCPUs (AMD EPYC, Intel Xeon).", "def2-TZVPD single points in PySCF, in three functionals in SMD water, 9 runs (47 to 53 atoms): 893 to 1,585 s each on 16 vCPUs (AMD EPYC, Intel Xeon).", "a search for forms with more bound waters by a learned potential (OrbMol-v2, with a cheap continuum), with single points by B3LYP-D4 in C-PCM water in PySCF (17 atoms): 41 s on 8 vCPUs (AMD EPYC).", "relaxation by B3LYP-D4 in C-PCM water, in PySCF (2 atoms): 17 s on 4 vCPUs (AMD EPYC)."]}